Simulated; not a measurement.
{"formula": "Ba2Fe3F10", "space_group": "P2_1/c", "property": "relaxed structure and formation energy", "method": {"name": "r²SCAN+U (U = 2.5 eV on Fe)", "program": "dft", "known_error": "On oxides and halides with a U in our tests, it missed measured formation enthalpies by 0.03 eV per atom and volumes by 1% on average. Its competing phases and elements may have used one too. Put on one zero, their energies agreed within 0.13 meV per atom in nine of ten, but about one magnetic run in fifty ended in another state."}, "notes": ["A learned potential took the relaxation's first steps, and DFT finished it. No distortion of lower symmetry was looked for, except any that an order of spins or orbitals brings, so the crystal may be unstable against one.", "The hull is built from a list of measured and predicted phases of these elements, in the same method. Most of those were relaxed by a learned potential and then loosely by DFT, which in a few left the potential's cell as it was.", "The energies of the metals with a U, and of O₂, F₂ and Cl₂, each have a shift that is fitted to measured formation enthalpies.", "In our tests on fluorides of Cr and Co, the method favoured the metal's higher valence by about 0.2 eV per metal atom, which bears on the energy above the hull.", "A label such as Ba1 counts that element's sites, in the structure's order.", "The formation energy is relative to bcc Ba, Fe's fitted energy and F₂'s fitted energy.", "Our list of phases has no other structure of this formula, so none was compared.", "Its gap is called direct or indirect in the zone of the magnetic cell, which is twice as large as the crystal's primitive cell and folds its bands.", "In our tests on five chlorides and bromides, the gap in r²SCAN with a U was up to 1.5 eV too narrow. We have tested no fluoride, whose gap may be several eV too narrow.", "r²SCAN+U can choose the wrong magnetic order, or give one to a crystal that really has none."], "caution": "Some of these results are doubtful; see the notes after them.", "values": {"formation_energy_eV_per_atom": -3.208, "energy_above_hull_meV_per_atom": 0, "band_gap_eV": 3.05, "gap_is_direct": true, "least_direct_gap_eV": 3.05, "density_g_per_cm3": 4.92, "volume_Å3_per_atom": 14.22, "magnetic_order": "antiferromagnetic", "kind_of_order_is_decided_in_this_method": true, "net_moment_μB_per_formula_unit": 0.0, "dimensions_of_bonding": 3, "is_polar": false, "nearest_neighbours_Å": {"Fe–F": 1.97, "Ba–F": 2.62}, "neighbours": {"Ba1 and Ba2": "10 F at 2.62 to 3.08 Å [more F from 3.38 Å]", "Fe1, Fe2 and Fe3": "6 F at 1.97 to 2.19 Å [FeF₆ octahedron, uneven bonds, angles 78 to 108°]", "F1 and F3": "1 Fe at 1.98 to 2.09 Å and 3 Ba at 2.62 to 2.90 Å", "F2": "2 Fe at 2.04 and 2.18 Å (97° apart) and 2 Ba at 2.75 and 2.83 Å", "F4": "1 Fe at 1.97 Å and 3 Ba (1 at 2.73, 1 at 2.78 and 1 at 3.08 Å)", "F5 and F8": "2 Fe at 2.00 to 2.19 Å (158° apart) and 2 Ba at 2.75 to 2.93 Å", "F6": "2 Fe at 2.10 Å (93° apart) and 1 Ba at 2.77 Å", "F7": "3 Fe (1 at 2.05 and 2 at 2.10 Å)", "F9 and F10": "2 Fe at 2.02 to 2.10 Å (123 to 125° apart) and 2 Ba at 2.76 to 2.85 Å"}, "shortest_distances_of_other_pairs_Å": {"Fe–Fe": 3.04, "Ba–Fe": 3.59}, "lowest_mixture_of_other_formulas": [{"formula": "BaFeF4", "space_group": "Cmc2_1", "share_of_atoms": 0.8, "formation_energy_eV_per_atom": -3.376, "structure_is_from": "the Materials Project"}, {"formula": "FeF2", "space_group": "P4_2/mnm", "share_of_atoms": 0.2, "formation_energy_eV_per_atom": -2.537, "structure_is_from": "the Materials Project"}], "energy_above_that_mixture_meV_per_atom": 0}, "structure": {"cell": {"a": 7.893, "b": 6.265, "c": 18.545, "beta": 111.46}, "sites": [["Ba", "4e", 0.188, 0.0022, 0.284], ["Ba", "4e", 0.2165, 0.0172, 0.613], ["Fe", "4e", 0.0413, 0.007, 0.9226], ["Fe", "4e", 0.482, 0.0074, 0.822], ["Fe", "4e", 0.4925, 0.7426, 0.9988], ["F", "4e", 0.0068, 0.752, 0.6587], ["F", "4e", 0.0159, 0.7212, 0.507], ["F", "4e", 0.0459, 0.7242, 0.3508], ["F", "4e", 0.2246, 0.072, 0.7629], ["F", "4e", 0.2498, 0.0502, 0.1389], ["F", "4e", 0.3058, 0.0078, 0.482], ["F", "4e", 0.318, 0.0079, 0.9779], ["F", "4e", 0.4456, 0.7439, 0.2405], ["F", "4e", 0.4665, 0.737, 0.8865], ["F", "4e", 0.4876, 0.2227, 0.3898]], "relaxed_in": "r²SCAN+U (U = 2.5 eV on Fe)", "before_relaxation": {"source": "a calculated one from the Materials Project", "space_group": "P2_1/c", "cell": {"a": 8.091, "b": 6.316, "c": 18.874, "beta": 111.42}, "sites": [["Ba", "4e", 0.1885, 0.0055, 0.285], ["Ba", "4e", 0.2175, 0.0136, 0.6133], ["Fe", "4e", 0.0421, 0.0037, 0.9227], ["Fe", "4e", 0.4852, 0.0041, 0.8219], ["Fe", "4e", 0.4934, 0.7438, 0.9992], ["F", "4e", 0.0062, 0.7476, 0.6587], ["F", "4e", 0.0138, 0.7208, 0.5068], ["F", "4e", 0.0437, 0.7284, 0.3502], ["F", "4e", 0.2304, 0.0716, 0.7623], ["F", "4e", 0.2479, 0.053, 0.138], ["F", "4e", 0.3106, 0.0069, 0.4834], ["F", "4e", 0.3172, 0.007, 0.976], ["F", "4e", 0.4451, 0.75, 0.2415], ["F", "4e", 0.4673, 0.7384, 0.887], ["F", "4e", 0.4891, 0.2267, 0.3896]]}}, "notes_on_the_results": {"notes": ["Through its 10 F, Ba1 shares faces with 4 Ba and 1 Fe, edges with 2 Ba and 3 Fe, and corners with 5 Fe. Through its 10 F, Ba2 shares faces with 2 Ba and 1 Fe, edges with 3 Ba and 6 Fe, and corners with 2 Fe. Through its 6 F, Fe1 shares faces with 2 Ba, edges with 1 Ba and 1 Fe, and corners with 4 Ba and 3 Fe (Fe–F–Fe 127 to 158°). Through its 6 F, Fe2 shares edges with 6 Ba, and corners with 1 Ba and 5 Fe (Fe–F–Fe 123 to 158°). Through its 6 F, Fe3 shares edges with 2 Ba and 2 Fe, and corners with 2 Ba and 4 Fe (Fe–F–Fe 123 to 131°).", "The relaxed crystal is itself among the listed phases, one from the Materials Project, and the Materials Project or the COD lists a sample in its space group.", "Occupations of the d shells' natural orbitals, out of 1 for each spin, with U = 2.5 eV on Fe: Fe1, majority 1.00 × 4, 0.99 and minority 0.99, 0.10, 0.06, 0.03 × 2; Fe2, majority 1.00 × 4, 0.99 and minority 0.99, 0.10, 0.06, 0.04, 0.03; Fe3, majority 1.00 × 4, 0.99 and minority 0.99, 0.10, 0.07, 0.03 × 2.", "The electrons with a U may settle in several states, and this is the lowest that a search found in this cell."]}, "run_times": {"relaxation_and_ground_state": ["The learned potential PET-OMat, first guess at the structure, which DFT may not use (60 atoms): 13 s on 4 vCPUs (AMD EPYC).", "r²SCAN+U single point, 82 runs: from 14 s (60 atoms, 12 k-points, light settings) to 5.2 min (120 atoms, 24 k-points, spin-polarised) on 16 vCPUs, summing to 1.7 h.", "r²SCAN+U search for the lowest filling of the orbitals, 2 runs (spin-polarised, light settings): 1.7 min (120 atoms, 3 k-points) and 13 min (60 atoms, 4 k-points) on 16 vCPUs (AMD EPYC).", "r²SCAN+U relaxation (60 atoms, 12 k-points, spin-polarised, 6 steps): 83 s on 16 vCPUs (AMD EPYC).", "r²SCAN+U single point with band energies, 2 runs (120 atoms, 24 k-points, spin-polarised): 3.4 min (bands at 10 k-points) and 5.7 min (bands at 36 k-points) on 16 vCPUs (AMD EPYC).", "Together these used 33 vCPU-hours."]}}